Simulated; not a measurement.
{"formula": "Bi4GeS7", "space_group": "Cm", "property": "surface energy and band edges", "of": {"face": "(2 0 -1)", "terminations": ["half a plane of Ge, with S at 0.43 Å beneath it as cut", "half a plane of Ge, with S at 0.34 Å beneath it as cut"]}, "method": {"name": "r²SCAN+rVV10 on a slab", "program": "dft"}, "notes": ["The cut leaves half of one plane on each side, and a face that ends in a whole plane can have very different values.", "The slab's two sides differ, so its energy and stress are their means, and any pair of numbers is in the order of the terminations.", "The slab is bare and stoichiometric. A learned potential (PET-OMat) chose its cut.", "The values leave out spin–orbit coupling.", "The remaining notes are on the crystal's structure and ground state.", "The ground state's two gaps alone don't show whether spin–orbit coupling has inverted the bands.", "Without spin–orbit coupling, the gap in r²SCAN+rVV10 of a compound of Pb, Bi or Po can be far wider than the real one, as it is in PbTe and Bi₂Te₃.", "With spin–orbit coupling a gap in r²SCAN+rVV10 is usually too narrow, unless the bands are inverted, so it needn't be nearer the real one than the gap without."], "caution": "Some of these results are doubtful; see the notes after them.", "values": {"mean_surface_energy_J_per_m2": null, "ionisation_energy_eV": null, "electron_affinity_eV": null}, "structure": {"cell": {"a": 12.954, "b": 3.948, "c": 11.982, "beta": 105.05}, "sites": [["Bi", "2a", 0, 0, 0], ["Bi", "2a", 0.1419, 0, 0.426], ["Bi", "2a", 0.3061, 0, 0.1527], ["Bi", "2a", 0.6611, 0, 0.7484], ["Ge", "2a", 0.8962, 0, 0.5712], ["S", "2a", 0.0243, 0, 0.7722], ["S", "2a", 0.2789, 0, 0.6389], ["S", "2a", 0.3456, 0, 0.9436], ["S", "2a", 0.5272, 0, 0.5316], ["S", "2a", 0.662, 0, 0.0276], ["S", "2a", 0.7525, 0, 0.3532], ["S", "2a", 0.9615, 0, 0.2131]], "relaxed_in": "r²SCAN+rVV10", "starting_structure": "a calculated one from the Alexandria database", "slab": {"atoms": 72, "thickness_A": 18.7, "surface_cell": {"a": 7.9, "b": 12.21, "gamma": 80.7}}}, "ground_state": {"method": "r²SCAN+rVV10", "program": "dft", "energy_above_hull_meV_per_atom": 49, "magnetic_order": "none"}, "notes_on_the_results": {"notes": ["As cut, the slab has an electric field inside, from a polar cut or from charge that passes between its sides, and it wasn't relaxed. Another termination of this face needn't have one. Such a field tilts a slab's levels, and makes its energy depend on its thickness. So its figures are unreliable, and none is given as a value.", "The cut breaks 6.3 Bi–S (2.83 to 2.84 Å) and 6.3 Ge–S (2.55 to 2.79 Å) bonds per nm², besides 4.2 Bi–S (3.32 Å) contacts, for the two new faces together.", "The remaining notes are on the crystal's structure and ground state.", "The crystal's relaxation moved far from the starting structure.", "The crystal's strongest bonds, judged by their lengths, formed layers before its relaxation, and now form a three-dimensional network."], "on_the_method": {"known_error": "None applies, since it gives no value."}}, "run_times": {"this_property": ["The learned potential PET-OMat, first guess at the structure, which DFT may not use (12 atoms): 14 s on 4 vCPUs (AMD EPYC).", "The learned potential PET-OMat, screening and relaxations of candidate slabs, 6 runs (at most 128 atoms): from 57 s (1 face) to 3.8 min (14 faces) on 16 vCPUs, summing to 10 min.", "r²SCAN+rVV10 single point, 36 runs: from 9 s (24 atoms, 21 k-points) to 6.9 min (120 atoms, 28 k-points, cell with vacuum) on 16 vCPUs (AMD EPYC), summing to 49 min.", "r²SCAN+rVV10 single point, 5 runs (12 atoms): from 15 s (48 k-points) to 18 s (60 k-points) on 4 vCPUs (AMD EPYC), summing to 83 s.", "r²SCAN+rVV10 relaxation in a fixed cell, 6 runs (cell with vacuum): from 64 s (36 atoms, 5 k-points, 14 steps) to 12 min (120 atoms, 6 k-points, 16 steps) on 16 vCPUs (AMD EPYC), summing to 21 min.", "r²SCAN+rVV10 single point with band energies, 3 runs (cell with vacuum): from 1.7 min (60 atoms, 16 k-points, bands at 16 k-points) to 5.0 min (120 atoms, 8 k-points, bands at 11 k-points) on 16 vCPUs (AMD EPYC), summing to 11 min.", "r²SCAN+rVV10 single point with band energies, 2 runs (12 atoms, bands at 1 k-point): 11 s (36 k-points) and 17 s (81 k-points) on 4 vCPUs (AMD EPYC).", "HSE06 single point with band energies (12 atoms, 81 k-points, bands at 6 k-points): 59 s on 16 vCPUs (AMD EPYC).", "HSE06 single point (72 atoms, 4 k-points, cell with vacuum): 7.5 min on 16 vCPUs (AMD EPYC).", "Together these used 26 vCPU-hours.", "These runs were for 10 cuts of its faces together."]}}